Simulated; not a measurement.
{"formula": "C18H10Cd2N4O12", "space_group": "C2/m", "property": "relaxed structure and formation energy", "method": {"name": "r²SCAN+rVV10", "program": "dft", "known_error": "On molecular and organic crystals with hydrogen in our tests, none with a Hubbard U, it put 14 formation energies 0.1 eV per atom below their measured enthalpies, and made volumes 5% too small, on average. Its competing phases and elements may have used any of our builds. Put on one zero, their energies agreed within 0.13 meV per atom in nine of ten, but about one magnetic run in fifty ended in another state."}, "notes": ["The hull is built from a list of measured and predicted phases of these elements, in the same method. Most of those were relaxed by a learned potential and then loosely by DFT, which in a few left the potential's cell as it was.", "The formation energy leaves out zero-point energy, which matters with so much hydrogen.", "An organic compound can lie far above the hull and still keep, since its bonds change only over high barriers.", "The groups are judged by their atoms' distances, and leave out bonds to metals.", "A label such as C1 counts that element's sites, in the structure's order.", "The formation energy is relative to hcp Cd, graphite, O₂ molecules, N₂ molecules and H₂ molecules.", "Our list of phases has no other structure of this formula, so none was compared.", "The gap in r²SCAN+rVV10 is typically 20 to 30% too narrow, by our tests."], "caution": "Some of these results are doubtful; see the notes after them.", "structure": {"cell": {"a": 11.062, "b": 7.627, "c": 11.834, "beta": 107.58}, "sites": [["Cd", "4i", 0.0698, 0, 0.2846], ["C", "4i", 0.0689, 0, 0.0059], ["C", "4i", 0.2255, 0, 0.9169], ["C", "4i", 0.2738, 0, 0.1253], ["C", "4i", 0.3167, 0, 0.0268], ["C", "4i", 0.3516, 0, 0.4902], ["C", "8j", 0.0844, 0.4045, 0.3081], ["C", "8j", 0.1171, 0.3471, 0.4315], ["O", "4i", 0.1182, 0, 0.6562], ["O", "4i", 0.3076, 0, 0.3803], ["O", "8j", 0.0593, 0.3022, 0.2222], ["O", "8j", 0.1167, 0.1898, 0.4596], ["N", "4i", 0.1017, 0, 0.9064], ["N", "4i", 0.1505, 0, 0.1152], ["H", "4i", 0.2493, 0, 0.8346], ["H", "4i", 0.3375, 0, 0.2149], ["H", "4i", 0.4171, 0, 0.0369], ["H", "8j", 0.1161, 0.0984, 0.6026]], "relaxed_in": "r²SCAN+rVV10", "before_relaxation": {"source": "a measured one from the Crystallography Open Database", "space_group": "C2/m", "cell": {"a": 11.315, "b": 7.636, "c": 11.878, "beta": 107.62}, "sites": [["Cd", "4i", 0.0682, 0, 0.2832], ["C", "4i", 0.0676, 0, 0.0058], ["C", "4i", 0.2205, 0, 0.9181], ["C", "4i", 0.2677, 0, 0.124], ["C", "4i", 0.3087, 0, 0.0273], ["C", "4i", 0.3528, 0, 0.4925], ["C", "8j", 0.083, 0.4046, 0.307], ["C", "8j", 0.1166, 0.3469, 0.4293], ["O", "4i", 0.1164, 0, 0.6572], ["O", "4i", 0.3114, 0, 0.3833], ["O", "8j", 0.0572, 0.3023, 0.2215], ["O", "8j", 0.117, 0.1898, 0.4568], ["N", "4i", 0.0993, 0, 0.9069], ["N", "4i", 0.1468, 0, 0.115], ["H", "4i", 0.2459, 0, 0.8505], ["H", "4i", 0.3256, 0, 0.1987], ["H", "4i", 0.3929, 0, 0.0348], ["H", "8j", 0.113, 0.085, 0.619]]}}, "values": {"formation_energy_eV_per_atom": -0.497, "energy_above_hull_meV_per_atom": 261, "cohesive_energy_eV_per_atom": 5.24, "band_gap_eV": 1.99, "gap_is_direct": true, "least_direct_gap_eV": 1.99, "density_g_per_cm3": 2.44, "volume_Å3_per_atom": 10.35, "magnetic_order": "none", "covalent_groups_of_non_metals_per_formula_unit": {"C8H6N4": 1, "C5O5": 2, "H2O": 2}, "dimensions_of_bonding": 2, "is_polar": false, "nearest_neighbours_Å": {"O–H": 0.98, "C–H": 1.08, "C–O": 1.24, "C–N": 1.33, "Cd–O": 2.39}, "neighbours": {"Cd": "6 O at 2.39 to 2.53 Å and 2 N at 2.43 and 2.47 Å [CdO₆N₂ triangular dodecahedron]", "C1": "2 N at 1.33 and 1.34 Å (125° apart) and 1 C at 1.49 Å", "C2 and C3": "1 H at 1.08 Å, 1 N at 1.33 to 1.34 Å and 1 C at 1.38 Å (N–C–C 121 to 122°)", "C4": "1 H at 1.08 Å and 2 C at 1.38 Å (C–C–C 117°)", "C5, C6 and C7": "1 O at 1.24 to 1.25 Å and 2 C at 1.46 Å", "O1": "2 H at 0.98 Å (100° apart) and 1 Cd at 2.39 Å", "O2, O3 and O4": "1 C at 1.24 to 1.25 Å and 1 Cd at 2.41 to 2.53 Å (C–O–Cd 111 to 120°)", "N1 and N2": "2 C at 1.33 to 1.34 Å (117 to 118° apart) and 1 Cd at 2.43 to 2.47 Å", "H1, H2 and H3": "1 C at 1.08 Å", "H4": "1 O at 0.98 Å, facing 1 O at 1.83 Å (O–H···O 152°)"}, "lowest_mixture_of_other_formulas": [{"formula": "NH4HCO3", "space_group": "Pccn", "share_of_atoms": 0.435, "formation_energy_eV_per_atom": -0.965, "structure_is_from": "the Materials Project"}, {"formula": "C", "share_of_atoms": 0.304}, {"formula": "CdCO3", "space_group": "R-3c", "share_of_atoms": 0.217, "formation_energy_eV_per_atom": -1.547, "structure_is_from": "the Materials Project"}, {"formula": "N2", "space_group": "P4_2/mnm", "share_of_atoms": 0.043, "formation_energy_eV_per_atom": -0.047, "structure_is_from": "the Materials Project"}], "energy_above_that_mixture_meV_per_atom": 261}, "measured": ["Measured at 295 K: a = 11.315 Å, b = 7.636 Å, c = 11.878 Å and β = 107.62° (Wang et al., Crystal Growth & Design, 2007; COD 4504269). The relaxed volume is 2.7% smaller. In the measured cell, the relaxed fractional coordinates put every atom but H within 0.10 Å of its measured place, and every H within 0.27 Å. A measured place of H is often rough, above all where it was found with X-rays, which hardly see H and put it too near the atom that it is bonded to.", "Measured: volume 10.63 Å³/atom (295 K, diffraction)."], "notes_on_the_results": {"notes": ["DFT reaches this structure both by itself and after a learned potential has taken the relaxation's first steps. No distortion of lower symmetry was looked for, except any that an order of spins or orbitals brings, so the crystal may be unstable against one.", "In a separate calculation of its elastic constants at 0 K, a strain lowered the structure's energy, so it came out mechanically unstable. These values are for it undistorted.", "The strongest bonds, judged by their lengths, form layers, and the shortest contact between those is O–H at 1.83 Å. Between atoms other than H it is O–O at 2.74 Å.", "No moments survive from a start with parallel spins.", "The band gap is direct, at the zone-boundary point k = (1, 0, −0.5). The conduction bands are as low at a point near k = (0, 0.43, 0), to within 0.01 eV. Here k is in the reciprocal axes of the conventional cell."]}, "run_times": {"relaxation_and_ground_state": ["The learned potential PET-MAD, first guess at the structure, which DFT may not use (46 atoms): 39 s on 4 vCPUs (AMD EPYC).", "r²SCAN+rVV10 single point, 2 runs (46 atoms, 24 k-points, spin-polarised): 11 to 13 s each on 16 vCPUs (AMD EPYC).", "r²SCAN+rVV10 relaxation, 4 runs (46 atoms): from 12 s (16 k-points, 3 steps) to 32 s (24 k-points, 11 steps) on 16 vCPUs (AMD EPYC), summing to 86 s.", "r²SCAN+rVV10 single point with band energies, 3 runs (46 atoms, 24 k-points): from 13 s (bands at 8 k-points) to 21 s (bands at 56 k-points) on 16 vCPUs (AMD EPYC), summing to 54 s.", "Together these used 46 vCPU-minutes."]}}